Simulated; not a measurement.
{"material": "amorphous SiO₂/largely crystalline HfO₂ with an oxide layer of 50% Ge and 50% Rb, at 3.6×10¹⁴ cations/cm²", "family": "thinner and thicker dipole layers between amorphous silica and largely crystalline hafnia", "design": {"dopant": "Rb", "codopant": "Ge", "share": 50, "cations": 4}, "added_cations_1e14_per_cm2": {"Ge": 1.81, "Rb": 1.81}, "method": "Learned potentials made this structure. NEP89 quenched the two films, and PET-MAD relaxed them, and then, with every mass set to 25 u, melted the middle of the stack at 5000 K, held it at 3200 K for 4.5 ps, cooled it to 1400 K in 9 ps and then to 100 K, and relaxed it. r²SCAN at 500 eV (PAW, Γ point, dipole correction) then relaxed it for up to 12 steps, towards 0.12 eV/Å. Atoms tagged 0 stayed where the potentials put them, and those tagged 2 moved as one body. The undoped stacks' and crystalline oxides' values were calculated beforehand in the DFT code, with the same PAW files. A threshold shift is the vacuum step of a blank, which is the same stack with a layer of HfO₂, less this stack's. The blank's layer has as many cations as this one. What HSE06 adds to the blank is taken from a blank with eight. No cell was tested for whether bonds still join the silica to the hafnia.", "check_against_measurements": "At this dose the method failed its check. With La, Al and Y, mean shifts from the blank were 0.165 V off, where predicting no shift gives 0.166, though the three came out in the measured order. From the stack with no layer, which wasn't the check's zero, they were 0.05 V off. The measured values were interpolated or scaled from other doses, and the other elements and quantities are unchecked at this one. No measured shift was compared for Ge. No measured shift was compared for Rb.", "limits": "There is no silicon channel, gate metal or fixed charge, and the layer was put at the interface by hand. The potentials have no explicit long-range electrostatics. PET-MAD's energies favour large dipoles more than r²SCAN's do, so it probably exaggerates differences between layers. The slab's free faces can set its gap. The melt's height is fixed by an assumed volume for each oxide, which the added thickness mostly repeats.", "note": "This is one small glass. Its step scatters from glass to glass by 0.6 to 1.2 V, depending on the layer, so only the mean of many is a prediction. A state's shares are as the DFT code divides it among the atoms, and another division would give other shares.", "zero_of_the_shifts": "The blank only adds HfO₂ to HfO₂, which should shift nothing, yet its vacuum step lies 0.21 ± 0.05 V from that of the stack with no layer, for an unknown cause. So the zero of these shifts is unsure by about that much, and those from the blank were mostly more negative than the measured ones.", "threshold_shift_of_all_cells_V": {"mean": -0.811, "standard_error": 0.086, "cells": 125, "mean_from_the_stack_with_no_layer": -0.596}, "r2SCAN": {"vacuum_step_hafnia_less_silica_eV": -0.904, "slab_gap_eV": 4.557, "highest_filled_state_shares": {"O": 0.95, "Si": 0.0, "Hf": 0.05, "Rb": 0.0, "Ge": 0.0}, "lowest_empty_state_shares": {"O": 0.4, "Si": 0.0, "Hf": 0.59, "Rb": 0.0, "Ge": 0.0}, "threshold_shift_V": -0.347, "largest_force_left_eV_per_angstrom": 0.041, "dopants": {"Ge": {"effective_coordination_number": 3.88, "oxygen_bond_angstrom": 1.755, "share_of_its_oxygens_on_Si": 0.25, "share_of_its_oxygens_on_Hf": 0.75}, "Rb": {"effective_coordination_number": 6.12, "oxygen_bond_angstrom": 3.045, "share_of_its_oxygens_on_Si": 0.38, "share_of_its_oxygens_on_Hf": 0.77}}, "Si_O_Si_bridges": 44, "oxygens_on_one_Si": 8, "O_O_bonds": 0}, "structure_from_the_learned_potentials": {"cell_angstrom": [10.5, 10.5, 28.0], "elements": "O O Si O O O O O O Si Si Si Si O O Si O Si O O O Si Si O O Si O O Si O O O O Si O Si Si O O Si O O O O O O O O Si O O O Si O O O O Si Si Si Si O Si Si O O O O O Si O O Hf O O Hf O Hf Hf O O O Hf Hf O O Hf O Hf O Hf O O O Hf O Hf O O O O O Hf O O O O O O O O O O O O O O O O Hf O O Hf Hf O O O Hf O O Hf Hf O O O Hf O O Hf Hf O Hf Hf Hf O O Rb Ge Ge O Rb O O", "tags": "110010010100100011101110111010101001111001101001011001010110000100111010212121212121211122222212111112212222111211112111111211222211222212212122111111111", "positions_angstrom": [[10.013, 2.868, 12.761], [4.272, 8.634, 9.838], [0.344, 5.976, 6.212], [9.718, 9.804, 5.401], [4.978, 1.912, 10.285], [4.152, 6.838, 7.899], [7.251, 0.693, 5.285], [9.039, 4.28, 10.819], [0.529, 8.757, 7.52], [9.236, 8.464, 11.123], [0.458, 9.596, 8.892], [3.5, 6.407, 6.472], [5.009, 5.42, 11.605], [6.832, 5.11, 6.762], [0.654, 3.058, 7.944], [5.507, 4.121, 6.631], [8.618, 6.966, 11.173], [1.224, 8.803, 15.712], [7.765, 5.688, 9.077], [6.113, 8.684, 7.905], [2.84, 2.482, 9.086], [4.302, 3.157, 9.456], [8.024, 5.53, 10.662], [4.323, 5.068, 6.016], [2.547, 7.868, 15.835], [1.42, 9.38, 11.716], [4.414, 4.868, 13.007], [5.189, 3.599, 8.139], [1.244, 2.095, 9.05], [5.562, 2.706, 5.759], [6.618, 5.231, 11.423], [8.28, 10.356, 7.489], [8.235, 9.576, 11.784], [6.818, 10.139, 8.172], [4.544, 0.043, 5.369], [1.392, 0.571, 14.025], [5.031, 1.178, 11.74], [4.697, 10.043, 11.89], [9.596, 9.018, 9.626], [5.759, 1.071, 5.922], [3.595, 9.379, 7.52], [4.839, 7.085, 11.747], [6.941, 10.438, 9.749], [9.48, 6.137, 7.142], [2.772, 1.021, 14.72], [8.721, 3.647, 7.493], [3.735, 7.748, 5.51], [1.572, 9.468, 10.082], [0.486, 8.895, 5.886], [0.626, 2.575, 10.453], [0.094, 8.495, 11.994], [1.92, 6.02, 6.69], [4.563, 8.34, 8.324], [8.782, 1.579, 10.773], [1.916, 9.595, 5.441], [4.275, 4.526, 10.412], [0.292, 7.362, 5.316], [4.163, 8.545, 11.411], [7.688, 0.446, 11.095], [8.717, 0.44, 6.017], [3.476, 9.358, 5.891], [0.119, 4.393, 5.734], [10.071, 3.192, 6.728], [9.717, 2.845, 11.209], [9.642, 1.796, 6.016], [0.574, 0.648, 8.516], [2.72, 8.49, 12.128], [1.408, 0.403, 12.366], [6.622, 1.127, 12.134], [8.234, 5.179, 7.63], [10.343, 8.069, 15.957], [5.866, 0.78, 7.518], [6.722, 5.816, 21.188], [7.162, 6.756, 15.32], [4.974, 6.929, 20.897], [10.267, 6.506, 17.184], [6.721, 4.443, 22.66], [1.586, 3.929, 18.54], [1.475, 3.152, 22.288], [4.939, 5.962, 17.174], [3.224, 4.443, 22.659], [6.743, 0.333, 19.122], [8.474, 8.402, 22.284], [3.424, 1.92, 16.422], [1.476, 9.658, 20.701], [1.19, 9.482, 14.273], [8.666, 3.875, 18.485], [3.608, 3.174, 18.159], [3.222, 5.816, 21.186], [3.223, 9.693, 22.66], [10.224, 0.569, 21.184], [10.223, 4.446, 22.661], [3.224, 2.002, 22.715], [6.724, 7.252, 22.713], [1.697, 9.476, 18.684], [1.475, 4.407, 20.704], [3.032, 6.75, 17.467], [10.089, 5.543, 15.211], [8.242, 4.052, 14.199], [10.281, 2.692, 18.811], [1.568, 2.449, 17.038], [8.472, 4.407, 20.705], [8.474, 3.152, 22.288], [10.207, 5.314, 18.959], [10.224, 2.004, 22.712], [3.223, 7.252, 22.71], [4.974, 1.681, 20.898], [10.224, 7.255, 22.712], [8.647, 0.258, 16.898], [1.186, 7.608, 18.235], [6.683, 5.806, 19.106], [8.472, 9.657, 20.7], [6.748, 3.29, 18.276], [10.288, 10.492, 18.933], [3.169, 5.501, 19.12], [4.759, 0.528, 16.816], [8.473, 6.932, 20.896], [0.211, 1.398, 14.841], [6.361, 8.764, 17.653], [10.399, 3.489, 14.556], [3.589, 8.471, 18.387], [3.143, 0.407, 19.074], [8.309, 9.669, 18.461], [6.723, 0.566, 21.187], [1.892, 3.698, 14.013], [1.322, 10.114, 16.78], [10.223, 9.695, 22.654], [1.475, 8.402, 22.284], [4.973, 9.654, 20.703], [1.475, 1.684, 20.897], [6.874, 6.874, 17.397], [10.329, 1.337, 17.107], [4.974, 4.405, 20.702], [6.724, 2.002, 22.714], [6.724, 9.693, 22.659], [4.974, 8.4, 22.286], [4.371, 3.232, 15.286], [8.473, 1.683, 20.896], [3.223, 0.566, 21.188], [5.132, 4.396, 18.604], [1.473, 6.932, 20.895], [4.966, 10.024, 18.5], [10.223, 5.818, 21.188], [4.974, 3.151, 22.286], [8.698, 7.726, 18.031], [9.4, 3.021, 16.47], [6.995, 1.777, 15.152], [8.294, 5.452, 15.145], [3.598, 3.474, 13.721], [4.176, 2.096, 12.737], [4.955, 8.777, 14.664], [8.358, 5.347, 17.035], [1.553, 5.3, 17.069]]}, "structure_after_r2SCAN": {"cell_angstrom": [10.5, 10.5, 28.0], "elements": "O O Si O O O O O O Si Si Si Si O O Si O Si O O O Si Si O O Si O O Si O O O O Si O Si Si O O Si O O O O O O O O Si O O O Si O O O O Si Si Si Si O Si Si O O O O O Si O O Hf O O Hf O Hf Hf O O O Hf Hf O O Hf O Hf O Hf O O O Hf O Hf O O O O O Hf O O O O O O O O O O O O O O O O Hf O O Hf Hf O O O Hf O O Hf Hf O O O Hf O O Hf Hf O Hf Hf Hf O O Rb Ge Ge O Rb O O", "tags": "110010010100100011101110111010101001111001101001011001010110000100111010212121212121211122222212111112212222111211112111111211222211222212212122111111111", "positions_angstrom": [[10.29, 2.522, 12.818], [4.368, 8.522, 9.858], [0.344, 5.976, 6.212], [9.718, 9.804, 5.401], [4.993, 1.723, 10.236], [4.152, 6.838, 7.899], [7.251, 0.693, 5.285], [9.163, 4.161, 11.01], [0.529, 8.757, 7.52], [9.289, 8.353, 11.116], [0.458, 9.596, 8.892], [3.5, 6.407, 6.472], [5.125, 5.206, 11.682], [6.832, 5.11, 6.762], [0.654, 3.058, 7.944], [5.507, 4.121, 6.631], [8.671, 6.856, 11.178], [1.792, 8.162, 15.775], [7.849, 5.535, 9.144], [6.113, 8.684, 7.905], [2.88, 2.435, 9.035], [4.358, 3.034, 9.46], [8.126, 5.378, 10.729], [4.323, 5.068, 6.016], [3.111, 7.212, 15.905], [1.529, 9.138, 11.656], [4.599, 4.623, 13.11], [5.189, 3.599, 8.139], [1.28, 2.082, 9.025], [5.562, 2.706, 5.759], [6.734, 5.042, 11.492], [8.28, 10.356, 7.489], [8.29, 9.458, 11.792], [6.818, 10.139, 8.172], [4.544, 0.043, 5.369], [1.825, 0.004, 14.139], [5.081, 0.965, 11.699], [4.767, 9.825, 11.928], [9.623, 8.967, 9.635], [5.759, 1.071, 5.922], [3.595, 9.379, 7.52], [4.96, 6.878, 11.778], [7.001, 10.381, 9.749], [9.48, 6.137, 7.142], [3.227, 0.455, 14.776], [8.721, 3.647, 7.493], [3.735, 7.748, 5.51], [1.603, 9.41, 10.044], [0.486, 8.895, 5.886], [0.709, 2.515, 10.454], [0.159, 8.343, 11.966], [1.92, 6.02, 6.69], [4.563, 8.34, 8.324], [8.876, 1.465, 10.829], [1.916, 9.595, 5.441], [4.372, 4.343, 10.491], [0.292, 7.362, 5.316], [4.264, 8.328, 11.42], [7.762, 0.342, 11.103], [8.717, 0.44, 6.017], [3.476, 9.358, 5.891], [0.119, 4.393, 5.734], [10.071, 3.192, 6.728], [9.847, 2.696, 11.309], [9.642, 1.796, 6.016], [0.574, 0.648, 8.516], [2.77, 8.147, 11.962], [1.66, 0.032, 12.498], [6.663, 0.989, 12.115], [8.234, 5.179, 7.63], [10.939, 7.381, 16.053], [5.866, 0.78, 7.518], [7.297, 5.02, 21.304], [7.656, 6.174, 15.494], [5.548, 6.133, 21.013], [10.806, 5.838, 17.288], [7.296, 3.647, 22.776], [2.12, 3.248, 18.632], [2.05, 2.356, 22.404], [5.5, 5.273, 17.317], [3.799, 3.647, 22.775], [7.302, -0.379, 19.235], [9.048, 7.606, 22.4], [3.954, 1.318, 16.447], [2.051, 8.861, 20.817], [1.691, 8.901, 14.358], [9.194, 3.178, 18.587], [4.174, 2.481, 18.212], [3.797, 5.02, 21.301], [3.798, 8.897, 22.776], [10.798, -0.227, 21.3], [10.798, 3.649, 22.777], [3.798, 1.206, 22.83], [7.298, 6.456, 22.829], [2.264, 8.771, 18.785], [2.05, 3.611, 20.82], [3.58, 6.063, 17.555], [10.514, 4.903, 15.305], [8.55, 3.39, 14.44], [10.818, 1.979, 18.935], [2.11, 1.769, 17.138], [9.046, 3.611, 20.821], [9.048, 2.356, 22.403], [10.78, 4.587, 19.053], [10.798, 1.208, 22.828], [3.797, 6.456, 22.826], [5.548, 0.884, 21.013], [10.798, 6.459, 22.828], [9.215, -0.442, 17.015], [1.76, 6.901, 18.344], [7.273, 5.045, 19.23], [9.046, 8.861, 20.816], [7.28, 2.57, 18.341], [10.857, 9.776, 19.054], [3.715, 4.782, 19.213], [5.267, -0.107, 16.891], [9.048, 6.135, 21.012], [0.644, 0.813, 14.952], [6.923, 8.091, 17.777], [10.77, 2.886, 14.669], [4.16, 7.79, 18.435], [3.704, -0.318, 19.204], [8.872, 8.97, 18.579], [7.298, -0.23, 21.303], [2.203, 3.26, 14.198], [1.875, 9.439, 16.884], [10.797, 8.899, 22.769], [2.049, 7.606, 22.4], [5.548, 8.858, 20.819], [2.05, 0.888, 21.013], [7.401, 6.199, 17.567], [10.87, 0.668, 17.251], [5.549, 3.609, 20.818], [7.299, 1.206, 22.829], [7.299, 8.897, 22.775], [5.549, 7.604, 22.402], [4.767, 2.725, 15.286], [9.048, 0.887, 21.012], [3.798, -0.23, 21.304], [5.683, 3.683, 18.717], [2.048, 6.136, 21.011], [5.518, 9.37, 18.572], [10.797, 5.021, 21.304], [5.549, 2.355, 22.402], [9.259, 7.035, 18.163], [9.898, 2.368, 16.644], [7.501, 1.079, 15.356], [8.722, 4.82, 15.309], [3.889, 3.149, 13.819], [4.183, 1.867, 12.656], [5.554, 8.046, 14.676], [8.872, 4.697, 17.174], [2.092, 4.62, 17.147]]}, "run_times": ["melt and quench of 2 cells with the learned potential PET-MAD, 64 runs (153 atoms): 1,929 to 5,661 s each on 4 vCPUs (AMD EPYC, Intel Xeon).", "r²SCAN relaxation, 128 runs (153 atoms): 96 to 841 s each on 16 vCPUs (AMD EPYC, Intel Xeon).", "HSE06 single point, 4 runs (153 atoms): 446 to 728 s each on 16 vCPUs (AMD EPYC, Intel Xeon)."]}